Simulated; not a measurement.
{"formula": "Na5NiO2(CO3)", "space_group": "Pmm2", "property": "relaxed structure and formation energy", "method": {"name": "r²SCAN+U (U = 2.4 eV on Ni)", "program": "dft", "known_error": "On oxides and halides with a U in our tests, it missed measured formation enthalpies by 0.03 eV per atom and volumes by 1% on average. Its competing phases and elements may have used any of our builds. Put on one zero, their energies agreed within 0.13 meV per atom in nine of ten, but about one magnetic run in fifty ended in another state."}, "notes": ["A learned potential took the relaxation's first steps, and DFT finished it. No distortion of lower symmetry was looked for, except any that an order of spins or orbitals brings, so the crystal may be unstable against one.", "The hull is built from a list of measured and predicted phases of these elements, in the same method. Most of those were relaxed by a learned potential and then loosely by DFT, which in a few left the potential's cell as it was.", "The energies of the metals with a U, and of O₂, F₂ and Cl₂, each have a shift that is fitted to measured formation enthalpies.", "A label such as Na1 counts that element's sites, in the structure's order.", "The formation energy is relative to bcc Na, Ni's fitted energy, graphite and O₂'s fitted energy.", "Our list of phases has no other structure of this formula, so none was compared.", "The relaxed crystal is itself among the listed phases, one from the Materials Project.", "Its gap is called direct or indirect in the zone of the magnetic cell, which is twice as large as the crystal's primitive cell and folds its bands.", "In our tests on oxides, the gap in r²SCAN with a U missed measured ones by 0.5 eV on average, and was about as often too wide as too narrow.", "r²SCAN+U can choose the wrong magnetic order, or give one to a crystal that really has none."], "caution": "Some of these results are doubtful; see the notes after them.", "values": {"formation_energy_eV_per_atom": -1.555, "energy_above_hull_meV_per_atom": 53, "band_gap_eV": 1.85, "gap_is_direct": true, "least_direct_gap_eV": 1.85, "density_g_per_cm3": 2.49, "volume_Å3_per_atom": 14.75, "magnetic_order": "antiferromagnetic", "kind_of_order_is_decided_in_this_method": true, "net_moment_μB_per_formula_unit": 0.0, "dimensions_of_bonding": 3, "is_polar": true, "nearest_neighbours_Å": {"C–O": 1.29, "Ni–O": 1.77, "Na–O": 2.22}, "neighbours": {"Na1": "8 O (2 at 2.40, 2 at 2.42 and 4 at 3.14 Å) and 4 Na at 3.07 Å", "Na2": "4 O (1 at 2.39, 1 at 2.41 and 2 at 2.53 Å) [NaO₄, with angles of 85, 97, 121 and 177°]", "Na3": "5 O (4 at 2.22 to 2.32 and 1 at 2.88 Å)", "Ni": "2 O at 1.77 Å (180° apart)", "C": "3 O at 1.29 Å", "O1": "1 C at 1.29 Å and 4 Na (2 at 2.26 and 2 at 2.40 Å)", "O2": "1 Ni at 1.77 Å and 5 Na at 2.22 to 2.42 Å", "O3": "1 C at 1.29 Å and 6 Na (3 at 2.32 to 2.53 and 3 at 2.88 to 3.14 Å)"}, "shortest_distances_of_other_pairs_Å": {"Na–C": 2.96, "Na–Ni": 3.02}, "lowest_mixture_of_other_formulas": [{"formula": "Na2CO3", "space_group": "C2/m", "share_of_atoms": 0.5, "formation_energy_eV_per_atom": -1.949, "structure_is_from": "the Materials Project"}, {"formula": "Na2O", "space_group": "Fm-3m", "share_of_atoms": 0.25, "formation_energy_eV_per_atom": -1.406, "structure_is_from": "the Materials Project"}, {"formula": "Na2NiO2", "space_group": "Cmc2_1", "share_of_atoms": 0.208, "formation_energy_eV_per_atom": -1.354, "structure_is_from": "the Materials Project"}, {"formula": "Ni", "share_of_atoms": 0.042}], "energy_above_that_mixture_meV_per_atom": 53}, "structure": {"cell": {"a": 4.409, "b": 8.365, "c": 4.799}, "sites": [["Na", "1a", 0, 0, 0], ["Na", "2g", 0, 0.2795, 0.4579], ["Na", "2h", 0.5, 0.2538, 0.9654], ["Ni", "1b", 0, 0.5, 0.9557], ["C", "1c", 0.5, 0, 0.5344], ["O", "1c", 0.5, 0, 0.8028], ["O", "2g", 0, 0.288, 0.9553], ["O", "2h", 0.5, 0.1348, 0.4029]], "relaxed_in": "r²SCAN+U (U = 2.4 eV on Ni)", "before_relaxation": {"source": "a calculated one from the Materials Project", "space_group": "Pmm2", "cell": {"a": 4.469, "b": 8.513, "c": 4.884}, "sites": [["Na", "1a", 0, 0, 0], ["Na", "2g", 0, 0.2784, 0.4659], ["Na", "2h", 0.5, 0.2518, 0.9745], ["Ni", "1b", 0, 0.5, 0.9639], ["C", "1c", 0.5, 0, 0.54], ["O", "1c", 0.5, 0, 0.8067], ["O", "2g", 0, 0.2887, 0.9631], ["O", "2h", 0.5, 0.1335, 0.41]]}}, "notes_on_the_results": {"notes": ["Through its 8 O, Na1 shares faces with 8 Na, edges with 2 C, and corners with 10 Na and 2 C. Through its 4 O, Na2 shares a face with 1 Na, edges with 4 Na, and corners with 7 Na (Na–O–Na 93 to 177°) and 2 C. Through its 5 O, Na3 shares faces with 2 Na, edges with 4 Na and 1 C, and corners with 7 Na (Na–O–Na 134 to 165°) and 1 C. Through its 3 O, C shares edges with 4 Na, and corners with 8 Na. That count leaves out Ni.", "The lowest calculated mixture of competing phases rests on the fitted energy of Ni, with which that metal's compounds are usually off by 0.1 eV for each of its atoms, and seldom by over 0.3. Alloys and other metal-rich compounds of Ni are left out in r²SCAN+U, and one of them might lower the mixture.", "Occupations of the d shells' natural orbitals, out of 1 for each spin, with U = 2.4 eV on Ni: Ni, majority 1.00 × 2, 0.99 × 2, 0.80 and minority 1.00, 0.99, 0.98, 0.71, 0.15.", "The electrons with a U may settle in several states, and this is the lowest that a search found in this cell."]}, "run_times": {"relaxation_and_ground_state": ["r²SCAN+U single point, 17 runs: from 12 s (12 atoms, 48 k-points, light settings) to 38 s (12 atoms, 216 k-points, spin-polarised) on 4 vCPUs (Intel Xeon), summing to 5.9 min.", "r²SCAN+U single point, 5 runs (spin-polarised): from 10 s to 28 s (both of those: 24 atoms, 108 k-points, light settings) on 16 vCPUs, summing to 1.7 min.", "r²SCAN+U search for the lowest filling of the orbitals, 2 runs (spin-polarised, light settings): 39 s (24 atoms, 8 k-points) and 57 s (12 atoms, 18 k-points) on 4 vCPUs (Intel Xeon).", "r²SCAN+U relaxation (12 atoms, 48 k-points, spin-polarised, 6 steps): 41 s on 4 vCPUs (Intel Xeon).", "r²SCAN+U single point with band energies, 2 runs (24 atoms, 108 k-points, spin-polarised): 32 s (bands at 4 k-points) and 38 s (bands at 58 k-points) on 16 vCPUs (Intel Xeon).", "Together these used 79 vCPU-minutes."]}}